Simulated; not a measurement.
{"formula": "Sr2CeYCu2RuO10", "space_group": "I4mm", "property": "magnetic ground state among collinear orders", "method": {"name": "r²SCAN", "program": "dft", "known_error": "On oxides and halides that come out as metals without a U in our tests, it told rightly whether a magnet has a net moment or is an antiferromagnet in 25 of 44, and gave moments to 32 of 38 that have no magnetic order. Its competing phases and elements may have used any of our builds. Put on one zero, their energies agreed within 0.13 meV per atom in nine of ten, but about one magnetic run in fifty ended in another state."}, "notes": ["The moments are spins alone, and a site's is that within a sphere whose radius is about 0.4 of its atom's shortest bond. That holds only a third to three quarters of a 4d or 5d ion's spin.", "A label such as Cu1 counts that element's sites, in the structure's order.", "r²SCAN leaves the 4f electron of trivalent Ce at the Fermi level, which can make an insulator a metal. A partly filled 4f shell has several states in r²SCAN, and a calculation can end in one that is up to 0.1 eV per atom above the lowest. r²SCAN binds monovalent Cu in oxides too weakly against divalent Cu and the metal, by about 0.1 eV for each Cu atom in our test against measurement. So it makes Cu₂O unstable against CuO and Cu, though the real one is stable.", "Without a U, r²SCAN can turn an insulating oxide or halide with moments into a metal.", "r²SCAN can give a metal moments that are too large, or that the real one lacks, and can choose the wrong order."], "caution": "Some of these results are doubtful; see the notes after them.", "values": {"magnetic_order": "antiferromagnetic", "kind_of_order_is_decided_in_this_method": true, "net_moment_μB_per_formula_unit": 0.0, "site_moments_μB": {"Cu1": [0.49, -0.49], "Cu2": [0.51, -0.51], "Ru": [1.4, -1.4], "O1": [0.17, -0.17], "O2": [0.13, -0.13]}, "list_of_orders": [{"order": "the ground state's order (spins opposed in all of the Cu1–Cu1 pairs at 3.85 Å, all of the Cu2–Cu2 pairs at 3.85 Å, all of the Ru–Ru pairs at 3.85 Å, none of the Cu2–Ru pairs at 4.07 Å and all of the Cu1–Ru pairs at 4.09 Å)", "energy_meV_per_magnetic_atom": -88}, {"order": "spins opposed in all of the Cu1–Cu1 pairs at 3.85 Å, all of the Cu2–Cu2 pairs at 3.85 Å, all of the Ru–Ru pairs at 3.85 Å, none of the Cu2–Ru pairs at 4.07 Å and none of the Cu1–Ru pairs at 4.09 Å", "energy_meV_per_magnetic_atom": -88}, {"order": "spins opposed in all of the Cu1–Cu1 pairs at 3.85 Å, all of the Cu2–Cu2 pairs at 3.85 Å, all of the Ru–Ru pairs at 3.85 Å, all of the Cu2–Ru pairs at 4.07 Å and none of the Cu1–Ru pairs at 4.09 Å", "energy_meV_per_magnetic_atom": -87}, {"order": "spins opposed in all of the Cu1–Cu1 pairs at 3.85 Å, all of the Cu2–Cu2 pairs at 3.85 Å, all of the Ru–Ru pairs at 3.85 Å, all of the Cu2–Ru pairs at 4.07 Å and all of the Cu1–Ru pairs at 4.09 Å", "energy_meV_per_magnetic_atom": -87}, {"order": "parallel spins (0.2 μB on only half of the Cu)", "energy_meV_per_magnetic_atom": 0}]}, "structure": {"cell": {"a": 3.84, "c": 28.408}, "sites": [["Sr", "2a", 0, 0, 0], ["Sr", "2a", 0, 0, 0.1571], ["Ce", "2a", 0, 0, 0.2875], ["Y", "2a", 0, 0, 0.8767], ["Cu", "2a", 0, 0, 0.4345], ["Cu", "2a", 0, 0, 0.7252], ["Ru", "2a", 0, 0, 0.5807], ["O", "2a", 0, 0, 0.513], ["O", "2a", 0, 0, 0.6496], ["O", "4b", 0, 0.5, 0.0816], ["O", "4b", 0, 0.5, 0.2318], ["O", "4b", 0, 0.5, 0.3304], ["O", "4b", 0, 0.5, 0.4301]], "relaxed_in": "r²SCAN", "starting_structure": "a calculated one from the Materials Project"}, "ground_state": {"method": "r²SCAN", "program": "dft", "energy_above_hull_meV_per_atom": 33}, "notes_on_the_results": {"notes": ["By their coarse meshes of k-points, the list's energies can be several meV off.", "Spins are opposed in all of the Cu2–Cu2 pairs at 3.84 Å and in all of the Ru–Ru pairs at 3.84 Å. The spins form alternating (110) layers, 2.7 Å apart. The pairs that O bridges at over 140° are Cu–O–Cu at 3.84 Å (169 to 173°), all opposed; Ru–O–Ru at 3.84 Å (178°), all opposed; and Cu–O–Ru at 4.11 Å (180°) and 4.15 Å (180°), half opposed.", "This is the lowest state found from 21 collinear starts. The list's distances and energies, per magnetic atom, are from rougher runs with fewer k-points, on the structure relaxed from parallel spins. With the two compared states relaxed and with the full k-points, this state lies 103 meV per magnetic atom below parallel spins. The list leaves out further states, from −14.0 up. The atoms that count as magnetic here are half of the Cu and all of the Ru.", "The ground state leaves out spin–orbit coupling, which is strong on Ru, and can change or remove the moments, and with them the order and any gap."]}}